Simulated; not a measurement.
{"formula": "K3La2PuS6", "space_group": "C2/m", "property": "refractive index and optical absorption", "method": {"name": "r²SCAN+rVV10 by independent particles, moved to HSE06's gap, without excitons, local fields, phonons or spin–orbit coupling", "program": "dft", "known_error": "We have no test on magnets, and in our tests on 54 other crystals with direct gaps over 1.2 eV, it missed the refractive index measured below the gap by 3% on average."}, "notes": ["Spin–orbit coupling, which is left out, splits a partly filled f shell, and may change the gap and this spectrum markedly.", "The onsets share the error of HSE06's gap. We have no test on such magnets, and in our tests on four magnetic dioxides of actinides HSE06 missed the measured gap by 0.3 eV on average.", "Coordinates of k are in the reciprocal axes of the conventional cell.", "The remaining notes are on the crystal's structure and ground state.", "A partly filled 5f shell has several states in r²SCAN, and a calculation can end in one that is up to 0.1 eV per atom above the lowest, with another gap and another ranking of the magnetic orders.", "r²SCAN puts the filled 5f levels of plutonium too high and the empty ones too low, so the real gap may be much wider than r²SCAN's.", "With spin–orbit coupling a gap in r²SCAN+rVV10 is usually too narrow, so it needn't be nearer the real one than the gap without.", "r²SCAN+rVV10 can choose the wrong magnetic order, or give one to a crystal that really has none."], "caution": "Some of these results are doubtful; see the notes after them.", "structure": {"cell": {"a": 7.31, "b": 12.71, "c": 7.649, "beta": 108.66}, "sites": [["K", "2a", 0, 0, 0], ["K", "4g", 0, 0.3329, 0], ["La", "4h", 0, 0.1666, 0.5], ["Pu", "2d", 0, 0.5, 0.5], ["S", "4i", 0.2441, 0, 0.7099], ["S", "8j", 0.2327, 0.3367, 0.7102]], "relaxed_in": "r²SCAN+rVV10", "starting_structure": "a calculated one from the Alexandria database"}, "values": {"refractive_index_at_long_wavelengths": 2.05, "electronic_permittivity": 4.22, "refractive_index_at_589_nm": 2.12, "refractive_index_at_589_nm_by_polarisation": {"nearly perpendicular to the ab plane": 2.02, "at 3° from a": 2.17, "along b": 2.18}, "birefringence_at_long_wavelengths": 0.134, "birefringence_at_589_nm": 0.162, "abbe_number": 20, "onset_of_direct_absorption_at_1_per_μm_eV": 2.94, "onset_above_band_gap_eV": 0.31, "onset_of_direct_absorption_at_10_per_μm_eV": 4.47, "direct_absorption_at_589_nm_per_μm": 0, "efficiency_of_an_ideal_solar_cell_0.5_μm_thick_by_direct_absorption_percent": 2.9}, "ground_state": {"method": "r²SCAN+rVV10", "program": "dft", "energy_above_hull_meV_per_atom": 2, "magnetic_order": "ferromagnetic", "kind_of_order_is_decided_in_this_method": false}, "notes_on_the_results": {"notes": ["Every transition is moved up by 1.85 eV, which makes the least direct gap 2.87 eV, as in HSE06. The band gap in HSE06 is 2.63 eV, and without phonons nothing is absorbed between the two.", "The transition across r²SCAN+rVV10's least direct gap, at the zone-boundary point k = (0, 1, 0.5), is forbidden or nearly so: its Kane energy 2|p|²/m is under 0.01 eV. The first transition at that point whose mean Kane energy is 1 eV or more lies 2.96 eV higher.", "Some polarisation reaches 1 per μm at 2.92 eV, but from 3.01 to 3.20 eV none does, and only at 3.43 eV do they all. The first polarisation lies along b and the last at 46° from c, 90° apart. In between, the strongest absorption falls back to 0.16 per μm, at 3.15 eV.", "Up to 10 eV, the mean ε₂, smoothed by 0.1 eV, has peaks of 1.5 at 4.7 eV, 4.5 at 5.9 eV, 5.6 at 6.7 eV and 7.1 at 8.8 eV.", "Sunlight (AM1.5G) offers 4.8 mA/cm² above the band gap of 2.63 eV, of which a film 500 nm thick on a mirror, with no reflection at its front, absorbs 1.4 by direct transitions. With only the radiative loss of a perfect absorber with that gap, a film's efficiency would be 2.9%. That is as uncertain as the absorption near the edge.", "The shift exceeds the gap that it corrects, so the strength of the absorption near the edge is uncertain. Where that absorption is strong, the index is uncertain too, even at long wavelengths. In a magnet one shift for all transitions is crude, and those within an ion's own shell, which colour many such crystals, are missing. With Pu, spin–orbit coupling could lower the edge by anything from almost nothing to about 1.2 eV, and no value from this spectrum is corrected for that. If p, d or f levels of Pu form a band edge, spin–orbit coupling mixes them, which can brighten a weak or forbidden transition, though not one that parity forbids, and can shrink the spread between polarisations. r²SCAN+rVV10 misplaces the f levels of La and Pu, so the transitions from or to them are unreliable.", "A weaker band lies below the main absorption, and the onset at 1 per μm may be either's.", "The remaining notes are on the crystal's structure and ground state.", "The ground state's moments on plutonium are the spins alone, without the orbital moments that spin–orbit coupling brings. The real moments on plutonium, and their order, may be quite different, or they may vanish.", "The magnetic order is undecided, since the lowest states are too close to rank with confidence. The spins lie 7.3 Å or more apart and hardly couple, so they would be paramagnetic at all but the lowest temperatures."]}, "run_times": {"this_property": ["HSE06 single point with band energies, 2 runs (12 atoms, 3×3×3 k-mesh, bands at 8 k-points, spin-polarised): 8.4 to 8.9 min each on 16 vCPUs (Intel Xeon).", "PBEsol+U single point, 2 runs (12 atoms, 8 k-points, spin-polarised): 12 to 20 s each on 4 vCPUs (Intel Xeon).", "PBEsol+U search for the lowest filling of the orbitals (12 atoms, 8 k-points, spin-polarised, light settings): 52 s on 4 vCPUs (Intel Xeon).", "r²SCAN+rVV10 single point with independent-particle optics, 2 runs (12 atoms, 150 k-points, spin-polarised): 82 s (1 k-point for the optics, 55 empty bands) and 11 min (97 empty bands, k·p interpolation between the k-points) on 16 vCPUs.", "Together these used 8.1 vCPU-hours."]}}